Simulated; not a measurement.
{"formula": "Na2MnNpSe4", "space_group": "P2/m", "property": "Mössbauer parameters", "of": {"nucleus": "237Np"}, "method": {"name": "r²SCAN", "program": "dft", "known_error": "In our tests its isomer shifts missed 6 measured ones by 6 mm/s on average, of a range of 92."}, "notes": ["The parameters are for atoms at rest. They are calculated with harder PAW data than usual. Velocities are for the γ ray of 59.54 keV. The coupling is eQVzz, for the ground level's tabulated quadrupole moment Q of +3886 mb (Stone, IAEA, INDC(NDS)-0833, 2021).", "The isomer shift is against NpAl₂, from the density at the nucleus by a straight line that is fitted to the measured shifts of 6 sites. So few sites, of which only one is in a metal, make the known error itself unsure. The one of Np(VI) was missed by 16 mm/s when it was left out of the fit. We haven't compared this nucleus's calculated couplings with measured ones.", "Spin–orbit coupling is left out, which can move the gradients at and beside Np. In our tests it moved some heavy elements' by next to nothing, and Bi's in Bi₂Se₃ by over half.", "The gradients are those of the magnetic state, whose order, uneven filling of the orbitals or slight distortion can give a site a gradient or an asymmetry that the structure's symmetry forbids.", "The remaining notes are on the crystal's structure and ground state.", "A partly filled 5f shell has several states in r²SCAN, and a calculation can end in one that is up to 0.1 eV per atom above the lowest, with another gap and another ranking of the magnetic orders.", "The ground state's moments on neptunium are the spins alone, without the orbital moments that spin–orbit coupling brings. The real moments on neptunium, and their order, may be quite different, or they may vanish.", "r²SCAN puts the filled 5f levels of neptunium too high and the empty ones too low, so the real gap may be much wider than r²SCAN's.", "r²SCAN can choose the wrong magnetic order, or give one to a crystal that really has none."], "caution": "The crystal's structure or ground state is in some doubt; see the notes after the results.", "values": {"sites": {"Np": {"isomer_shift_mm_per_s": 0, "quadrupole_coupling_mm_per_s": null}}}, "structure": {"cell": {"a": 6.888, "b": 4.097, "c": 7.298, "beta": 108.54}, "sites": [["Na", "1a", 0, 0, 0], ["Na", "1e", 0.5, 0.5, 0], ["Mn", "1f", 0, 0.5, 0.5], ["Np", "1g", 0.5, 0, 0.5], ["Se", "2m", 0.2345, 0, 0.7191], ["Se", "2n", 0.2504, 0.5, 0.2695]], "relaxed_in": "r²SCAN", "starting_structure": "a calculated one from the Alexandria database"}, "ground_state": {"method": "r²SCAN", "program": "dft", "energy_above_hull_meV_per_atom": 9, "magnetic_order": "antiferromagnetic"}, "notes_on_the_results": {"notes": ["At Np the calculation gives a quadrupole coupling eQVzz of +9.98 mm/s, from Vzz = +5.10 at 74° to its shortest bond (to Se) and η = 0.86, with Vzz in 10²¹ V/m².", "No quadrupole coupling is given as a value, since the f shell may be partly filled, and this calculation can't be relied on for which of its orbitals are filled.", "No hyperfine field is given, since at Np it usually comes mostly from the 5f electrons' orbital moment, which needs spin–orbit coupling.", "The remaining notes are on the crystal's structure and ground state.", "In its magnetic order, a distortion shifts atoms by up to 0.02 Å, which is averaged out in the structure that is given."]}, "run_times": {"this_property": ["r²SCAN single point with electric field gradients (16 atoms, 120 k-points, spin-polarised, 800 eV cutoff): 25 min on 16 vCPUs (Intel Xeon)."]}}